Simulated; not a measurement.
{"fragment": "Al(C2H5)3", "formula": "AlC6H15", "covered_by": "dmap*, 4 in the cell, or 2.2 a nm²", "abbreviations": {"dmap": "1-dimethylamino-2-propoxide, C5H12NO"}, "face": "θ-CuAl₂(001)", "about": "Part of a network of reactions for the thermal atomic layer deposition of CuAl2 on itself. The slab was cut from the crystal at rev-vdW-DF2's lattice (a = 6.044, c = 4.870 Å), and is 7.1 Å thick, with its lowest 55% of atoms held and Al outermost. In rev-vdW-DF2 it had the lowest surface energy of 29 endings of 9 low-index faces that aren't polar, each in its smallest cell, at chemical potentials midway between those of the film's equilibria with its two neighbouring solids. In rev-vdW-DF2's tests of this slab with Cl, CO and an adatom, a finer k-mesh than the energies' moved an energy of adsorption by up to 0.07 eV (5.8%), a wider cell (where the site was the same) by 0.02 eV (1.8%), and more held layers by 0.10 eV (8.0%), where the percentages are of those energies' mean size. The film is taken to be this form of the crystal, though it may grow in another, or be amorphous.", "method": "Plane-wave PAW DFT in our DFT code. rev-vdW-DF2 made the structures and vibrations, from starts that learned potentials proposed, and r²SCAN+rVV10, optB88-vdW and RPBE are single points on those structures. optB88-vdW is close kin to rev-vdW-DF2, so their agreement shows little. RPBE has no dispersion, so it binds large fragments too weakly, to the slab and to each other. A star marks what is adsorbed. Energies are electronic, with no zero-point energy unless they say so. PET-MAD ran with D3 dispersion. The slab is Al80Cu30, with its lowest 60 atoms held, in a cell of 1.83 nm² by 30 Å, with a dipole correction. Its k-mesh is 2×2 shifted for structures and 3×3 for energies, which are extrapolated from a Gaussian smearing of 0.2 eV. Each energy had a search for lower electronic states. rev-vdW-DF2's also tested for a magnet, and the other methods have spin only where it found one. In a bond or a structure the slab's atoms are marked (s) and the layer's (l), and z is from the slab's highest atom under the layer alone. Atoms count as bonded within 1.22 times the sum of their covalent radii plus 0.1 Å, and hollows of different stacking aren't told apart. Wavenumbers are with the slab held still, so by the reduced mass the stretch of a bond to one of its atoms is too low, by up to about half where that atom is much the lighter. The layer is held still too, so the stretch of a heavy atom's bond to one of its light atoms can be several times too low. The layer's copies are spectators, and whatever the equation names is added to them. Every structure has that same count, which stay whole on the slab but are arranged anew, and its energy is taken against the layer alone, as its own search arranged it, which needn't be the lowest way. What is added can squeeze the spectators into the rest of a small cell, which can cost more than on a wide face at this coverage. Only a metal atom that is added, bare or in a complex, may bond to spectators, and not if one of its ligands is their like. Any other bond to one counts as another species, and so as another step. Whether such a layer would form, or last at a process's temperature, isn't tested here.", "the_layer_alone_in_rev-vdW-DF2": {"copies_by_their_bonds": {"N to 1 Al; O to 2 Al": 2, "O to 2 Al": 1, "N to 1 Al; O to 1 Al": 1}, "it_rebuilds_the_face": "It moves atoms of the slab by up to about 0.8 Å."}, "known_errors": ["Against 9 binding energies of H, O and small molecules on Ru, Rh and Ir, derived from measurements, the mean absolute error was 0.33 eV (29% of the mean size) in rev-vdW-DF2, 0.49 (43%) in r²SCAN+rVV10, 0.33 (29%) in optB88-vdW and 0.29 (25%) in RPBE. In rev-vdW-DF2, all of them were too strong. RPBE's error is mostly that of NH₃ and two alkanes, which it binds too weakly or not at all. In rev-vdW-DF2, 7 differences between them of over 0.2 eV (0.61 on average) were 25% off, and 100% had the right sign. So rev-vdW-DF2 missed our pass mark (0.2 eV and 25%, with differences under 50% off and 85% right in sign). Trends between faces are barely tested. No measured case had a halogen, a precursor or a large ligand, or was on Mo or a compound.", "In all 26 whole reactions that were checked against tabulated enthalpies (of metal halides, carbonyls and RuO₄), all four methods put the way from the gaseous precursor to the film too far uphill, by a mean 1.6 to 1.9 eV a molecule (47% to 57% of the mean size). Their spread doesn't show this error, and how it's shared among the steps is unknown.", "That check is of clean faces. Among spectators only two values were checked, water's binding among O on Ru and CO's barrier to burning among O on Rh (with 0.44 of a layer, against the measured 0.5), and the mean absolute error was 0.18 eV (20% of the mean size) in rev-vdW-DF2, 0.33 (37%) in r²SCAN+rVV10, 0.18 (21%) in optB88-vdW and 0.27 (30%) in RPBE. These are too few for a pass.", "A lower arrangement may exist. A fragment that is no step's reactant has seldom had such a start.", "Of 161 random states and tops on covered faces, a search twice as long from another seed found one lower by over 0.1 eV for 29 (18%), by 1.12 eV at most, and only a higher one for 25. It found one for 1 of the 2 that had none.", "In 14 random cases with no spin in the narrower cells, VASP's r²SCAN+rVV10 gave the saddles' heights over their two ends within 0.008 eV of this program's on average (1.0% of their mean size), and 0.04 eV at worst."], "search": "The learned potential PET-MAD relaxed 56 starts, and then 48 changes to the lowest. The starts brought the free molecule down onto the layer or into a hole in it, or took its poses from the clean face, so a lower form may lie behind a barrier. Some were set aside, as it broke up (8 starts); a spectator broke up (1 start). Another learned potential relaxed the lowest again. DFT relaxed 4 of the proposed structures.", "reaction": "Al(C2H5)3(g) → Al(C2H5)3*", "its_energy_eV": {"covered": {"rev-vdW-DF2": -1.06, "r²SCAN+rVV10": -1.25, "optB88-vdW": -1.27, "RPBE": 0.24, "range": "1.51 eV, 158% of their mean size (0.21 eV without RPBE)", "signs": "differ, but only by RPBE's"}, "clean": {"rev-vdW-DF2": -1.23, "r²SCAN+rVV10": -1.34, "optB88-vdW": -1.29, "RPBE": -0.02}}, "rise_from_the_clean_face_eV": {"rev-vdW-DF2": 0.17, "r²SCAN+rVV10": 0.09, "optB88-vdW": 0.02, "RPBE": 0.26, "range": "0.24 eV, 178% of their mean size (0.15 eV without RPBE)", "signs": "too near zero to tell"}, "in_rev-vdW-DF2": {"bonded": "it lies clear of the slab; Al to a spectator's N", "bonded_on_the_clean_face": "Al to 2 Al; C to 1 Al", "bonds_to_the_slab_Å": "none, and the nearest contact is 4.51 Å", "own_bonds_Å": {"Al1–C2": 2.0, "C2–C5": 1.54, "Al1–C9": 2.01, "C9–C12": 1.54, "Al1–C16": 2.0, "C16–C19": 1.54}, "bader_charge_e": -0.01, "bader_charges_e": {"Al1": 2.29, "C2": -0.62, "C5": 0.04, "C9": -0.61, "C12": 0.04, "C16": -0.61, "C19": 0.04}, "work_function_eV": {"the_layer_alone": 2.15, "with_it": 2.79}, "wavenumbers_cm-1": "47 58 65 74 91 104 115 130 138 146 163 190 209 229 248 254 289 348 485 535 569 590 617 640 890 896 910 930 940 941 981 989 991 1181 1184 1187 1218 1223 1226 1357 1359 1364 1397 1401 1408 1442 1446 1449 1451 1460 1462 2870 2873 2884 2891 2901 2905 2913 2929 2942 2946 2947 2955 2978 2983 2984", "to_the_nearest_spectators_Å": ["Al1–N(l) 2.12", "H7–H(l) 2.38", "H18–C(l) 2.65"], "structure_Å": "Al1 0.00 0.00 5.65; C2 1.89 0.44 6.16; H3 1.76 1.00 7.12; H4 2.31 1.19 5.47; C5 2.93 -0.67 6.40; H6 3.88 -0.28 6.79; H7 3.18 -1.21 5.47; H8 2.57 -1.42 7.12; C9 -1.00 -1.13 6.97; H10 -1.55 -0.38 7.58; H11 -1.82 -1.71 6.49; C12 -0.22 -2.05 7.93; H13 0.32 -2.85 7.40; H14 0.53 -1.48 8.50; H15 -0.87 -2.54 8.68; C16 -1.12 1.54 5.03; H17 -0.66 2.48 5.39; H18 -1.07 1.61 3.93; C19 -2.61 1.51 5.43; H20 -3.18 2.37 5.03; H21 -2.73 1.52 6.53; H22 -3.11 0.60 5.07; N(l) 0.12 -1.22 3.92; H(l) 4.47 -0.53 3.59; C(l) -1.44 3.82 2.51"}, "notes": ["Some of the clean face's values are from a cell of another width.", "Al(C2H5)3* is bound differently on the clean face (Al to 2 Al; C to 1 Al), so the two faces' values are of unlike states."], "doubts": ["Some of these results are doubtful; see the notes after them."], "notes_on_the_results": {"doubts": ["Al(C2H5)3*, with the layer, moves an atom of the slab by about 0.81 Å, so it doesn't simply lie on the face as that was cut.", "On PET-MAD 9 of 56 starts of Al(C2H5)3* broke up, so it may split where it reaches the slab, as most of those starts put it in a ready hole in the layer. Its state is only the lowest that stayed whole."]}, "run_times": ["a search for a fragment's layers with the learned potential PET-MAD (300 atoms): 11,188 s on 16 vCPUs (AMD EPYC).", "anneals by molecular dynamics, and relaxations with a learned potential, and not DFT (186 atoms): 157 s on one shared H100.", "relaxations with a learned potential, and not DFT, 2 runs (186 to 208 atoms): 2 to 4 s each on one shared H100.", "rev-vdW-DF2 relaxation of a slab in our DFT code, 8 runs (186 to 208 atoms): 207 to 859 s each on 16 vCPUs (AMD EPYC).", "rev-vdW-DF2 single point on a slab in our DFT code, with a search for lower electronic states, 3 runs (186 atoms): 87 to 308 s each on 16 vCPUs (AMD EPYC, Intel Xeon).", "a search for a fragment's poses with the learned potential PET-MAD (132 atoms): 2,181 s on 16 vCPUs (AMD EPYC).", "a search for a fragment's poses among spectators with the learned potential PET-MAD (208 atoms): 3,521 s on 16 vCPUs (Intel Xeon).", "a run of our DFT code that needed more memory (186 atoms): 440 s on 16 vCPUs (AMD EPYC).", "rev-vdW-DF2 single point on a slab in our DFT code, with a search for lower electronic states, 3 runs (186 to 208 atoms): 230 to 807 s each on 32 vCPUs (AMD EPYC, Intel Xeon).", "r²SCAN+rVV10 single point on a slab in our DFT code, with a search for lower electronic states, 2 runs (186 atoms): 252 to 386 s each on 16 vCPUs (AMD EPYC, Intel Xeon).", "optB88-vdW single point on a slab in our DFT code, with a search for lower electronic states, 2 runs (186 atoms): 106 to 148 s each on 16 vCPUs (AMD EPYC).", "RPBE single point on a slab in our DFT code, with a search for lower electronic states, 2 runs (186 atoms): 84 to 217 s each on 16 vCPUs (AMD EPYC, Intel Xeon).", "rev-vdW-DF2 force constants of an adsorbate by finite differences in our DFT code, 4 runs (208 atoms): 1,068 to 4,369 s each on 16 vCPUs (AMD EPYC, Intel Xeon).", "r²SCAN+rVV10 single point on a slab in our DFT code, with a search for lower electronic states, 2 runs (208 atoms): 185 to 1,029 s each on 32 vCPUs (Intel Xeon).", "optB88-vdW single point on a slab in our DFT code, with a search for lower electronic states, 2 runs (208 atoms): 84 to 87 s each on 32 vCPUs (AMD EPYC, Intel Xeon).", "RPBE single point on a slab in our DFT code, with a search for lower electronic states, 2 runs (208 atoms): 84 to 94 s each on 32 vCPUs (AMD EPYC, Intel Xeon).", "rev-vdW-DF2 relaxation with a molecule's height held in our DFT code, with the learned potential PET-MAD choosing the steps (208 atoms): 1,289 s on 16 vCPUs (Intel Xeon)."]}